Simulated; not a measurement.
{"formula": "Sr4Nb2O9", "space_group": "P6_3/m", "property": "point defect", "of": {"defect": "La on Sr's site", "site": ["Sr", "2b", 0, 0, 0]}, "method": {"name": "r²SCAN supercell at one k-point, searched from several starting structures in PBEsol, corrected for its size, and set against HSE06's band edges", "program": "VASP 6.6.1, with our DFT code for the band edges and the permittivity, our DFT code for the search for higher spins, and pydefect 0.10.1 for the correction", "known_error": "Twenty donors' levels were 0.15 eV from measured ones on average, but the seven deeper than 0.1 eV were 0.4 off and the worst 1.4; formation energies were 0.5 eV off for Schottky and Frenkel pairs, nearly all in halides, and a like calculation of neutral oxygen vacancies was 0.8 eV off."}, "notes": ["Charges from +1 to −1 were calculated, in a supercell of 90 atoms whose images lie 10.2 Å apart. There, at one mean-value k-point, away from Γ, VASP relaxed ten defect structures with PBEsol, and then, with r²SCAN, the best at each charge that the defect held. A relaxation stops, often at its first step in the second functional, once it is predicted to gain under 4 meV more in the first or 8 meV in the second, and that gain is counted. One that runs out of steps may have up to 50 meV left. The size correction (after Kumagai and Oba) uses a static permittivity of 16.5 to 19.6 by axis. Of three sites it is on the one that is lowest at a charge of +1, by 0.26 and 0.29 eV in PBEsol. Its other charges were started only there, and on another site its levels may differ. Of the five sites that Sr has, only three were calculated.", "Where La has a partly filled d or f shell, its levels are less sure, since r²SCAN misplaces such a shell.", "The remaining notes are on the crystal's structure and ground state.", "In a wide-gap oxide of Ti, V, Nb, Ta, Mo or W, the gap in r²SCAN is typically 0 to 15% below the measured edge of absorption, by our tests."], "caution": "Some of these results are doubtful; see the notes after them.", "structure": {"cell": {"a": 5.883, "c": 15.692}, "sites": [["Sr", "2a", 0, 0, 0.25], ["Sr", "2b", 0, 0, 0], ["Sr", "4f", "1/3", "2/3", 0.1389], ["Nb", "4f", "1/3", "2/3", 0.6542], ["O", "6h", 0.448, 0.0374, 0.25], ["O", "12i", 0.0826, 0.3501, 0.6032]], "relaxed_in": "r²SCAN", "starting_structure": "a calculated one from the Materials Project"}, "values": {"host_band_gap_eV": 5.42, "stable_charges": [1, 0], "further_charges_may_be_stable": true, "transition_levels": [{"charges": "+1/0", "above_valence_band_eV": 4.32, "below_conduction_band_eV": 1.1, "kind": "electron localised at the defect"}], "formation_energy_with_fermi_level_at_valence_band_top_eV": {"+1": -3.93, "0": 0.38}, "formation_energy_with_fermi_level_in_mid_gap_eV": -1.23, "growth_for_these_energies": {"favours_the_defect": "most", "chemical_potentials_from_elements_at_0_K_eV": {"La": -2.23, "Sr": -1.41}, "in_equilibrium_with": ["solid La₂O₃ from the Materials Project", "solid La₃NbO₇ from the Materials Project", "solid SrNb₂O₄ from the Materials Project"]}, "unpaired_electrons": {"+1": 0, "0": 1}, "capture_of_a_carrier": {"charge_before": 0, "captures": "hole", "zero_phonon_line_eV": 4.32, "relaxation_energy_eV": 1.04, "mean_phonon_energy_meV": 68, "huang_rhys_factor": 15.4, "classical_barrier_to_nonradiative_capture_eV": 2.57, "emission_peak_if_radiative_eV": 3.27, "emission_width_at_300_K_eV": 0.67}}, "ground_state": {"method": "r²SCAN", "program": "our DFT code", "energy_above_hull_meV_per_atom": 0, "magnetic_order": "none"}, "notes_on_the_results": {"notes": ["Aligned by the mean electrostatic potential, HSE06's valence-band top lies 0.75 eV below r²SCAN's, and its conduction-band bottom 0.36 eV above r²SCAN's, whose gap is 4.30 eV with the supercell's settings. Unless it is said below, a deep level stays put while those edges move, so its depth changes by that edge's shift.", "At the level (+1/0) the electron is localised on a pair of Nb that were 3.02 Å apart. Its energy is taken from the orbital that it fills, in the distorted cell with that orbital empty, since r²SCAN would spread it out, and moves with the conduction-band bottom from r²SCAN to HSE06.", "At a charge of +1, it has 6 O at 2.39 Å, where Sr had 6 O at 2.47 Å. At a charge of −1, with two unpaired electrons and 78% of the atoms' spin on four Nb, it has 6 O at 2.35 to 2.44 Å, where Sr had 6 O at 2.47 Å. At a charge of 0 the defect has the localised electron. It is shared by two Nb, which close from 3.02 to 2.81 Å and hold 39% and 29% of its orbital.", "Where a closed shell's last filled and first empty orbitals lay close in energy and were at least partly localised, our DFT code relaxed it in r²SCAN both without spin and as a triplet. For the charge of −1, where they lay 0.43 eV apart, the triplet was then relaxed in VASP too, and there it lies 0.23 eV lower than the closed shell, and so takes its place. No state with opposed spins and no net moment was sought.", "At a charge of 0 the defect can capture a hole from the valence-band top, which frees 4.32 eV. The atoms then move, by 2.3 amu^½ Å in mass-weighted distance, and give 1.04 eV to phonons, so the emission peaks at 3.27 eV. Of that relaxation, 0.23 eV is the correction for the cell's size, mostly for the ions' polarisation beyond it. The motion and its forces are only those within the cell. By the forces that set off that motion, the phonons' mean energy is 68 meV, and so the Huang–Rhys factor is 15. That makes the band 0.62 eV wide at half its height in the cold, and 0.67 eV at 300 K. The two states' parabolas cross 2.6 eV up, which is the classical barrier to capture without light. Any error in HSE06's gap passes into these energies. Stiff modes rule the phonons' mean energy, so the Huang–Rhys factor is a lower bound. The hole is taken from its band's edge, though by this method it first traps itself in this crystal, by 0.88 eV, which would lower the zero-phonon line by as much. In our tests in GaN, this method's emission peaks were 0.15 to 0.9 eV too low.", "At a charge of −1, but for the move of the conduction-band bottom to HSE06's, electrons are bound hardly more deeply than in the perfect crystal, if at all, and may lie on the host. So that charge isn't counted. By this method an electron also traps itself in the perfect crystal, by 0.85 eV, so no more than the rest of its depth binds it to the defect. Whether a charge more negative than 0 is stable isn't known, since that turns on an energy that this method can't give.", "These numbers aren't settled, and are only for information. With the Fermi level at the valence-band top, the formation energy came out at 5.00 eV at a charge of −1. Counted from the valence-band top, the runs put the level (0/−1) at 4.62 eV.", "O₂ is taken as no richer than at 1000 K and 1 bar, and all else is at 0 K. With the Fermi level less than 3.93 eV above the valence-band top its energy is below zero, so it would form until it had pushed the Fermi level back.", "Each charge's spin was chosen in PBEsol, unless a triplet was run as above, and at a k-point that splits degenerate levels, so a higher one may be the true one. Only the nearest neighbours are listed, so longer bonds may be left out. In such a compound of Nb, HSE06's gap may be too wide as well as too narrow, and the levels' depths err with it. The edges' error also passes into the formation energies of charged states, and of those with a shallow or localised carrier.", "The remaining notes are on the crystal's structure and ground state.", "The crystal's relaxation began in space group P-1 with 30 atoms in the primitive cell, and ended within 0.03 Å of the higher symmetry of space group P6_3/m."]}, "run_times": {"this_property": ["Our DFT code, r²SCAN single point, 2 runs (30 atoms): 16 s (24 k-points) and 48 s (112 k-points) on 16 vCPUs (Intel Xeon).", "Our DFT code, HSE06 single point with band energies (30 atoms, 16 k-points, bands at 1 k-point): 4.0 min on 16 vCPUs (Intel Xeon).", "Our DFT code, r²SCAN single point with band energies (30 atoms, 50 k-points, bands at 4 k-points): 13 s on 16 vCPUs (Intel Xeon).", "Our DFT code, r²SCAN DFPT Γ-point phonons, permittivity and Born charges with their ground state (30 atoms, 24 k-points, 32-point k-mesh for the field's response in a reduced basis): 37 min on 16 vCPUs (Intel Xeon).", "pydefect, finite-size charge corrections, 15 runs: 2 to 5 s each on 4 vCPUs (AMD EPYC), summing to 40 s.", "Our DFT code, r²SCAN relaxation of a supercell's atoms, to compare its spins, 2 runs (90 atoms, 1 k-point): 2.1 min (3 steps) and 11 min (spin-polarised, 10 steps) on 4 vCPUs.", "Its runs, timed or not, include those on the perfect crystal, and any on an element, but not those behind its hull of competing phases."]}}